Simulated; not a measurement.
{"formula": "Ba5Cu2In", "space_group": "I4/mcm", "property": "electric field gradients and quadrupole couplings", "method": {"name": "r²SCAN", "program": "dft", "known_error": "In our tests on 74 crystals, 83 quadrupole couplings of various elements lay typically 10% from the measured ones, and within 25% four times in five, though small ones can be far off."}, "notes": ["The gradients are for atoms at rest. Vzz is the tensor's principal value of largest size. A coupling is the size of eQVzz/h, for the isotope's tabulated quadrupole moment Q (Stone, IAEA, INDC(NDS)-0833, 2021). A site's number counts its element's sites in the structure's order.", "Spin–orbit coupling is left out, which can move the gradients at and beside In. In our tests it moved some heavy elements' by next to nothing, and Bi's in Bi₂Se₃ by over half."], "caution": "Some of these results are doubtful; see the notes after them.", "structure": {"cell": {"a": 8.853, "c": 16.381}, "sites": [["Ba", "4c", 0, 0, 0], ["Ba", "16l", 0.1762, 0.6762, 0.1392], ["Cu", "8h", 0.402, 0.902, 0], ["In", "4a", 0, 0, 0.25]], "relaxed_in": "r²SCAN", "starting_structure": "a guess, made by putting other elements into a known structure and scaling its cell"}, "values": {"sites": {"Ba1": {"Vzz_1e21_V_per_m2": -1.89, "asymmetry": 0.0, "isotope": "137Ba", "quadrupole_coupling_size_MHz": 10.8, "highest_NQR_line_MHz": 5.39}, "Ba2": {"Vzz_1e21_V_per_m2": 4.55, "asymmetry": 0.43, "isotope": "137Ba", "quadrupole_coupling_size_MHz": 26.0, "highest_NQR_line_MHz": 13.4}, "Cu": {"Vzz_1e21_V_per_m2": 2.89, "asymmetry": 0.93, "Vzz_axis": "along c", "isotope": "63Cu", "quadrupole_coupling_size_MHz": 15.4, "highest_NQR_line_MHz": 8.74}, "In": {"Vzz_1e21_V_per_m2": -1.81, "asymmetry": 0.0, "isotope": "115In", "quadrupole_coupling_size_MHz": 33.8, "highest_NQR_line_MHz": 5.64}}}, "ground_state": {"method": "r²SCAN", "program": "dft", "energy_above_hull_meV_per_atom": 58, "magnetic_order": "none"}, "notes_on_the_results": {"notes": ["By Löwdin's projections, Cu's d orbitals hold 9.79 electrons, and dxy + dx²−y² − (dxz + dyz)/2 − dz² is −0.01, with z along the axis of Vzz. These counts move charge from anions to cations, so they compare only between sites with like neighbours, and to about 0.03 electron. A positive imbalance makes Vzz more positive, but uneven p orbitals, which aren't counted, often outweigh it.", "At Ba1, Ba2 and In, a coarser mesh of k-points may change the gradient by up to a quarter, or by 0.04 × 10²¹ V/m² where it is small.", "Where the asymmetry is near 1, Vzz's sign and axis say little."]}, "run_times": {"this_property": ["r²SCAN single point with electric field gradients, 2 runs (16 atoms): 26 s (147 k-points) and 29 s (288 k-points) on 16 vCPUs (Intel Xeon).", "r²SCAN single point (16 atoms, 147 k-points): 25 s on 16 vCPUs (Intel Xeon).", "Together these used 21 vCPU-minutes."]}}